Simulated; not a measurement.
{"formula": "TlZnCrF6", "space_group": "P312", "property": "relaxed structure and formation energy", "method": {"name": "r²SCAN+U (U = 1 eV on Cr)", "program": "our DFT code", "known_error": "On oxides and halides with a U in our tests, it missed measured formation enthalpies by 0.03 eV per atom and volumes by 1% on average. Its competing phases and elements may have used any of our builds. Put on one zero, their energies agreed within 0.13 meV per atom in nine of ten, but about one magnetic run in fifty ended in another state."}, "notes": ["A learned potential took the relaxation's first steps, and DFT finished it. No distortion of lower symmetry was looked for, except any that an order of spins or orbitals brings, so the crystal may be unstable against one.", "The values with spin–orbit coupling rest on a further run, with no atom moved and the spins started along c. All the others leave it out. In our tests on six compounds, our DFT code and VASP differed by 0.01 eV per atom on average in the coupling's effect on the formation energy.", "The hull is built from a list of measured and predicted phases of these elements, in the same method. Most of those were relaxed by a learned potential and then loosely by DFT, which in a few left the potential's cell as it was.", "The energies of the metals with a U, and of O₂, F₂ and Cl₂, each have a shift that is fitted to measured formation enthalpies.", "In our tests on fluorides of Cr and Co, the method favoured the metal's higher valence by about 0.2 eV per metal atom, which bears on the energy above the hull.", "The formation energy is relative to hcp Tl, hcp Zn, Cr's fitted energy and F₂'s fitted energy.", "Our list of phases has no other structure of this formula, so none was compared.", "In our tests on five chlorides and bromides, the gap in r²SCAN with a U was up to 1.5 eV too narrow. We have tested no fluoride, whose gap may be several eV too narrow.", "r²SCAN+U can choose the wrong magnetic order, or give one to a crystal that really has none."], "caution": "Some of these results are doubtful; see the notes after them.", "values": {"formation_energy_eV_per_atom": -2.666, "energy_above_hull_meV_per_atom": 20, "band_gap_eV": 3.69, "gap_is_direct": false, "least_direct_gap_eV": 3.87, "density_g_per_cm3": 4.94, "volume_Å3_per_atom": 16.26, "magnetic_order": "ferromagnetic", "kind_of_order_is_decided_in_this_method": false, "net_moment_μB_per_formula_unit": 3.0, "formation_energy_with_spin_orbit_eV_per_atom": -2.643, "band_gap_with_spin_orbit_eV": 3.69, "dimensions_of_bonding": 3, "is_polar": false, "nearest_neighbours_Å": {"Cr–F": 1.92, "Zn–F": 2.04, "Tl–F": 2.78}, "neighbours": {"Tl": "6 F at 2.78 Å [TlF₆ octahedron, angles 76 to 106°]", "Zn": "6 F at 2.04 Å [ZnF₆ octahedron, angles 76 to 95°]", "Cr": "6 F at 1.92 Å [CrF₆ octahedron, angles 82 to 95°]", "F": "1 Cr at 1.92 Å, 1 Zn at 2.04 Å (Cr–F–Zn 101°) and 1 Tl at 2.78 Å"}, "shortest_distances_of_other_pairs_Å": {"Zn–Cr": 3.05}, "lowest_mixture_of_other_formulas": [{"formula": "TlCrF4", "space_group": "C2/c", "share_of_atoms": 0.667, "formation_energy_eV_per_atom": -2.726, "structure_is_by_analogy": true}, {"formula": "ZnF2", "space_group": "P4_2/mnm", "share_of_atoms": 0.333, "formation_energy_eV_per_atom": -2.605, "structure_is_from": "the Materials Project"}], "energy_above_that_mixture_meV_per_atom": 20}, "structure": {"cell": {"a": 5.283, "c": 6.056}, "sites": [["Tl", "1a", 0, 0, 0], ["Zn", "1d", "1/3", "2/3", 0.5], ["Cr", "1f", "2/3", "1/3", 0.5], ["F", "6l", 0.3824, 0.0167, 0.3232]], "relaxed_in": "r²SCAN+U (U = 1 eV on Cr)", "before_relaxation": {"source": "a calculated one from the Alexandria database", "space_group": "P312", "cell": {"a": 5.417, "c": 6.051}, "sites": [["Tl", "1a", 0, 0, 0], ["Zn", "1d", "1/3", "2/3", 0.5], ["Cr", "1f", "2/3", "1/3", 0.5], ["F", "6l", 0.3853, 0.0168, 0.3202]]}}, "notes_on_the_results": {"notes": ["Another state ties with parallel spins, which are shown by convention.", "The lowest orders that were compared lie within 1 meV per magnetic atom of each other, so in this method the crystal would order only below about 10 K, if at all, unless other pairs of spins couple more strongly.", "Through its 6 F, Tl shares corners with 6 Zn and 6 Cr. Through its 6 F, Zn shares edges with 3 Cr, and corners with 6 Tl. Through its 6 F, Cr shares edges with 3 Zn, and corners with 6 Tl.", "The magnetic order is undecided, since the lowest states are too close to rank with confidence.", "The gap depends on the order: in r²SCAN+U and on the same k-points, another state, with opposed spins and no net moment, has a gap that is 0.27 eV wider.", "Occupations of the d shells' natural orbitals, out of 1 for each spin, with U = 1 eV on Cr: Cr, majority 0.98 × 2, 0.97, 0.24 × 2 and minority 0.20 × 2, 0.09 × 2, 0.08.", "The band gap is indirect, from a point near k = (0.67, −0.33, 0.21) to a point near k = (0.33, 0.33, 0.33). Both edges of the gap belong to the majority spin. The least direct gap within one spin lies at a point near k = (0.66, −0.33, 0.46). Here k is in the reciprocal axes of the conventional cell."]}, "run_times": {"relaxation_and_ground_state": ["The learned potential PET-OMat, first guess at the structure, which DFT may not use (9 atoms): 10 s on 4 vCPUs (Intel Xeon).", "Our DFT code, r²SCAN+U single point, 7 runs (spin-polarised): from 10 s (9 atoms, 96 k-points, light settings) to 42 s (18 atoms, 48 k-points, light settings) on 4 vCPUs (Intel Xeon), summing to 2.8 min.", "Our DFT code, r²SCAN+U relaxation (9 atoms, 81 k-points, spin-polarised, 7 steps): 40 s on 4 vCPUs (Intel Xeon).", "Our DFT code, r²SCAN+U relaxation, 3 runs (spin-polarised, 2 steps): from 15 s (9 atoms, 288 k-points) to 42 s (18 atoms, 144 k-points) on 16 vCPUs (Intel Xeon), summing to 74 s.", "Our DFT code, r²SCAN+U single point (9 atoms, 81 k-points, light settings): 24 s on 4 vCPUs (Intel Xeon).", "Our DFT code, r²SCAN+U single point with band energies, 2 runs (9 atoms, 288 k-points, spin-polarised): 16 s (bands at 69 k-points) and 20 s (bands at 58 k-points) on 16 vCPUs (Intel Xeon).", "Our DFT code, r²SCAN+U single point with band energies, 2 runs (9 atoms, spin-polarised): 22 s (4×4×4 k-mesh, bands at 16 k-points) and 46 s (288 k-points, bands at 42 k-points) on 4 vCPUs (Intel Xeon).", "Our DFT code, r²SCAN+U+SOC single point with band energies (9 atoms, 4×4×4 k-mesh, bands at 16 k-points): 24 s on 4 vCPUs (Intel Xeon).", "Together these used 51 vCPU-minutes."]}}